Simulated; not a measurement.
{"formula": "HgCdTe2", "space_group": "I-42d", "property": "electric field gradients and quadrupole couplings", "method": {"name": "r²SCAN+rVV10", "program": "dft", "known_error": "These runs use's own PAW data, which differ from the ground state's."}, "notes": ["The gradients are for atoms at rest. Vzz is the tensor's principal value of largest size. A coupling is the size of eQVzz/h, for the isotope's tabulated quadrupole moment Q (Stone, IAEA, INDC(NDS)-0833, 2021).", "Spin–orbit coupling is left out, which can move the gradients at and beside Hg and Te. In our tests it moved some heavy elements' by next to nothing, and Bi's in Bi₂Se₃ by over half.", "We haven't compared a gradient at Hg with measurement, so the known error doesn't cover it.", "The remaining notes are on the crystal's structure and ground state.", "The ground state's two gaps alone don't show whether spin–orbit coupling has inverted the bands.", "With spin–orbit coupling a gap in r²SCAN+rVV10 is usually too narrow, unless the bands are inverted, so it needn't be nearer the real one than the gap without."], "caution": "Some of these results are doubtful; see the notes after them.", "structure": {"cell": {"a": 6.517, "c": 13.057}, "sites": [["Hg", "4a", 0, 0, 0], ["Cd", "4b", 0, 0, 0.5], ["Te", "8d", 0.251, 0.25, 0.125]], "relaxed_in": "r²SCAN+rVV10", "starting_structure": "a calculated one from the Open Quantum Materials Database"}, "values": {"sites": {"Hg": {"Vzz_1e21_V_per_m2": 0.08, "asymmetry": 0.0, "Vzz_axis": "along c", "isotope": "201Hg", "quadrupole_coupling_size_MHz": 0.753, "highest_NQR_line_MHz": 0.376}, "Cd": {"Vzz_1e21_V_per_m2": -0.123, "asymmetry": 0.0}, "Te": {"Vzz_1e21_V_per_m2": -7.62, "asymmetry": 0.99}}}, "ground_state": {"method": "r²SCAN+rVV10", "program": "dft", "energy_above_hull_meV_per_atom": 5, "magnetic_order": "none"}, "notes_on_the_results": {"notes": ["Where the asymmetry is near 1, Vzz's sign and axis say little.", "The remaining notes are on the crystal's structure and ground state.", "In r²SCAN+rVV10, a gap as narrow as this crystal's is often half the real one, or less."]}, "run_times": {"this_property": ["r²SCAN+rVV10 single point with electric field gradients (8 atoms, 147 k-points): 14 s on 4 vCPUs (Intel Xeon)."]}}